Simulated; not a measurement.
{"formula": "Na2PuZr2Se6", "space_group": "C2/m", "property": "relaxed structure and formation energy", "method": {"name": "r²SCAN+rVV10", "program": "dft", "known_error": "On compounds of Pa to Cm in our tests, with or without rVV10, it missed over 50 measured formation enthalpies by 0.07 to 0.08 eV per atom and 147 volumes by 2.2% on average."}, "notes": ["A learned potential took the relaxation's first steps, and DFT finished it. No distortion of lower symmetry was looked for, except any that an order of spins or orbitals brings, so the crystal may be unstable against one.", "The values with spin–orbit coupling rest on a further run, with no atom moved and the spins started along c. All the others leave it out. With Pa to Cm we haven't tested the coupling's effect on the formation energy against measurement, and it can differ much between functionals and between programs.", "The hull is built from a list of measured and predicted phases of these elements, in the same method. Most of those were relaxed by a learned potential and then loosely by DFT, which in a few left the potential's cell as it was.", "In our tests the cohesive energies of 22 transition metals missed by 0.4 eV per atom on average, and a compound carries its elements' errors in proportion.", "In our tests the cohesive energies of Th to Cm missed by up to 1 eV per atom.", "The density takes Pu's mass number as 244.", "The states at the Fermi level are averaged over about 0.1 eV.", "A label such as Se1 counts that element's sites, in the structure's order.", "The formation energy is relative to bcc Na, distorted δ-Pu (not its usual form, antiferromagnetic in r²SCAN+rVV10, unlike the real metal), ω-Zr (lower in r²SCAN+rVV10 than its usual form) and trigonal Se.", "Our list of phases has no other structure of this formula, so none was compared.", "A partly filled 5f shell has several states in r²SCAN, and a calculation can end in one that is up to 0.1 eV per atom above the lowest, with another gap and another ranking of the magnetic orders. In our tests, r²SCAN's volumes for metals with moments on plutonium ran from 6% too small to 10% too large.", "The moments on plutonium are the spins alone, without the orbital moment, which opposes the spin and is usually as large or larger. The real moments on plutonium, and their order, may be quite different, and in many such metals they vanish. With five 5f electrons plutonium's real moment is about 1 μB at most, and with six it is zero, so a larger spin here doesn't mean a larger real moment.", "Plutonium has no stable isotope, so this crystal is radioactive.", "DFT can miss strong correlation in the 5f bands of plutonium, so the real states at the Fermi level may be quite different.", "r²SCAN+rVV10 can give a metal moments that are too large, or that the real one lacks, and can choose the wrong order."], "caution": "Some of these results are doubtful; see the notes after them.", "structure": {"cell": {"a": 6.787, "b": 11.996, "c": 7.27, "beta": 108.07}, "sites": [["Na", "4g", 0, 0.1602, 0], ["Pu", "2c", 0, 0, 0.5], ["Zr", "4h", 0, 0.3335, 0.5], ["Se", "4i", 0.2807, 0, 0.27], ["Se", "8j", 0.2487, 0.177, 0.7283]], "relaxed_in": "r²SCAN+rVV10", "before_relaxation": {"source": "a calculated one from the Alexandria database", "space_group": "C2/m", "cell": {"a": 6.844, "b": 11.966, "c": 7.476, "beta": 107.55}, "sites": [["Na", "4g", 0, 0.1622, 0], ["Pu", "2c", 0, 0, 0.5], ["Zr", "4h", 0, 0.3334, 0.5], ["Se", "4i", 0.279, 0, 0.276], ["Se", "8j", 0.2476, 0.1752, 0.7234]]}}, "values": {"formation_energy_eV_per_atom": -1.62, "energy_above_hull_meV_per_atom": 31, "cohesive_energy_eV_per_atom": 4.72, "band_gap_eV": 0.0, "states_at_fermi_level_per_eV_per_atom": 0.36, "unenhanced_sommerfeld_coefficient_mJ_per_K2_per_mol_of_atoms": 0.84, "density_g_per_cm3": 5.58, "volume_Å3_per_atom": 25.58, "magnetic_order": "antiferromagnetic", "kind_of_order_is_decided_in_this_method": false, "net_moment_μB_per_formula_unit": 0.0, "formation_energy_with_spin_orbit_eV_per_atom": -1.611, "band_gap_with_spin_orbit_eV": 0.0, "states_at_fermi_level_with_spin_orbit_per_eV_per_atom": 0.37, "dimensions_of_bonding": 3, "is_polar": false, "nearest_neighbours_Å": {"Zr–Se": 2.72, "Pu–Se": 2.89, "Na–Se": 2.92}, "neighbours": {"Na": "6 Se (2 at 2.92 and 4 at 2.98 Å) [NaSe₆ octahedron, angles 81 to 100°]", "Pu": "6 Se (4 at 2.89 and 2 at 2.90 Å) [PuSe₆ octahedron, angles 86 to 94°]", "Zr": "6 Se (2 at 2.72 and 4 at 2.73 Å) [ZrSe₆ octahedron, angles 86 to 95°]", "Se1": "2 Zr at 2.73 Å, 1 Pu at 2.90 Å and 2 Na at 2.98 Å", "Se2": "2 Zr at 2.72 and 2.73 Å, 1 Pu at 2.89 Å and 2 Na at 2.92 and 2.98 Å"}, "shortest_distances_of_other_pairs_Å": {"Na–Na": 3.84, "Pu–Zr": 3.94, "Zr–Zr": 3.94}, "lowest_mixture_of_other_formulas": [{"formula": "Na2ZrSe3", "space_group": "C2/m", "share_of_atoms": 0.364, "formation_energy_eV_per_atom": -1.544, "structure_is_from": "the Materials Project"}, {"formula": "Na2Zr3Se6", "space_group": "C2/m", "share_of_atoms": 0.267, "formation_energy_eV_per_atom": -1.576, "structure_is_from": "Alexandria"}, {"formula": "Pu3Se4", "space_group": "I-43d", "share_of_atoms": 0.212, "formation_energy_eV_per_atom": -1.984, "structure_is_from": "the Materials Project"}, {"formula": "NaZr4Se8", "space_group": "R-3m", "share_of_atoms": 0.158, "formation_energy_eV_per_atom": -1.574, "structure_is_from": "Alexandria"}], "energy_above_that_mixture_meV_per_atom": 31}, "notes_on_the_results": {"notes": ["Through its 6 Se, Na shares edges with 3 Na, 2 Pu and 4 Zr, and corners with 2 Pu and 4 Zr. Through its 6 Se, Pu shares edges with 4 Na and 6 Zr, and corners with 4 Na. Through its 6 Se, Zr shares edges with 4 Na, 3 Pu and 3 Zr, and corners with 4 Na.", "The magnetic order is undecided, since the lowest states are too close to rank with confidence."]}, "run_times": {"relaxation_and_ground_state": ["The learned potential PET-OMat, first guess at the structure, which DFT may not use (11 atoms): 9 s on 4 vCPUs (Intel Xeon).", "r²SCAN+rVV10 single point (11 atoms, 40 k-points, spin-polarised): 5.7 min on 4 vCPUs (Intel Xeon).", "r²SCAN+rVV10 single point, 13 runs (spin-polarised): from 66 s (11 atoms, 180 k-points, light settings) to 9.5 min (11 atoms, 360 k-points) on 16 vCPUs, summing to 50 min.", "r²SCAN+rVV10 relaxation (11 atoms, 180 k-points, spin-polarised, 6 steps): 5.7 min on 16 vCPUs (Intel Xeon).", "r²SCAN+rVV10 single point with band energies (22 atoms, 180 k-points, bands at 151 k-points, spin-polarised): 9.0 min on 16 vCPUs (Intel Xeon).", "r²SCAN+rVV10 single point with density of states (22 atoms, 45 k-points, 360-point k-mesh for the density of states, spin-polarised): 3.2 min on 16 vCPUs (Intel Xeon).", "r²SCAN+rVV10+SOC single point with density of states (22 atoms, 45 k-points, 360-point k-mesh for the density of states): 51 min on 16 vCPUs (Intel Xeon).", "Together these used 32 vCPU-hours."]}}